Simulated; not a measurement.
{"formula": "EuPO4", "space_group": "P2_1/c", "property": "the elastic constants, and the bulk, shear and Young's moduli", "method": {"name": "small strains, starting from the crystal as relaxed in revPBE", "program": "our DFT code", "run_in": "revPBE", "as_run": ["Our DFT code strained the relaxed crystal, in revPBE."], "by_quantity": ["bulk modulus: revPBE, Hill's mean"], "in_general": "The cell is strained slightly along each independent direction, its atoms are relaxed, and the elastic constants are read from the stresses, in the ground state's own method and magnetic order. The moduli are Hill's means for a dense polycrystal at 0 K. They say how a perfect crystal gives at first, and nothing of when it yields or breaks. Our DFT code, VASP or ABINIT gives the forces and stresses, and our own scripts fit the constants to them. Outside our DFT code they also relax the atoms, and they correct VASP's stress for its cutoff.", "caveats": ["The ground state's runs didn't search the filling of the open d or f shell, so a state of lower energy, perhaps with a gap, may have been missed."]}, "notes": ["Our DFT code strained the relaxed crystal, in revPBE."], "structure": {"cell": {"a": 6.487, "b": 7.086, "c": 8.232, "beta": 125.53}, "sites": [["Eu", "4e", 0.1913, 0.1574, 0.288], ["P", "4e", 0.3054, 0.6608, 0.1957], ["O", "4e", 0.1179, 0.6688, 0.6176], ["O", "4e", 0.1847, 0.505, 0.2493], ["O", "4e", 0.3398, 0.5993, 0.0309], ["O", "4e", 0.4184, 0.2095, 0.1268]], "relaxed_in": "revPBE", "starting_structure": "a measured one from the Crystallography Open Database"}, "values": {"bulk_modulus_in_GPa": 78, "shear_modulus_in_GPa": 40, "Young's_modulus_in_GPa": 102}, "notes_on_the_results": {"notes": ["Elastic constants in GPa (atoms relaxed under strains of about 2%, x along a and y in the plane of a and b): C₁₁ = 174, C₁₂ = 49.6, C₁₃ = 58.4, C₂₂ = 137, C₂₃ = 53.1, C₃₃ = 97.5, C₄₄ = 39.8, C₅₅ = 43.4, C₆₆ = 40.6, C₁₅ = 1.7, C₂₅ = −10.9, C₃₅ = −9.8, C₄₆ = −6.3.", "A polycrystal, by Hill's mean: bulk modulus 78.4 GPa, shear modulus 39.8 GPa, Young's modulus 102 GPa, Poisson's ratio 0.28."]}, "run_times": {"this_calculation": ["Our DFT code, revPBE relaxation in a fixed cell for the elastic constants, 9 runs (24 atoms, 392 k-points, spin-polarised): from 2.9 min (5 steps) to 21 min (7 steps) on 16 vCPUs, summing to 74 min."]}}